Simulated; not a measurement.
{"material": "amorphous Ga₁₉Te₈₁", "family": "infrared chalcogenide glasses", "design": {"base": "Te", "second": "Ga", "second_percent": 19, "third": null, "third_percent": 0, "fourth": null, "fourth_percent": 0}, "nominal_atomic_percent": {"Ga": 19.0, "Te": 81.0}, "method": "A learned potential (a NEP) made 4 melts of about 100 atoms at 1400 K. The DFT code then cooled them on r²SCAN+rVV10's own forces, from 1200 to 300 K at 14 K/ps under 0.3 GPa, at Γ, with large-core PAW datasets, a cutoff of 300 eV, a smearing of 0.15 eV, steps of 12 fs and a loose convergence of the electrons. It then relaxed the atoms and the volume at 0 K, with its usual datasets. The load was chosen to bring six trial glasses near their measured densities when a learned potential cooled them. So fast a quench leaves more disorder than a real glass has, and the composition may really crystallise or unmix. The DFT code calculated the cells in r²SCAN+rVV10 at Γ, without spin. A cell counts as relaxed if no force is over 0.15 eV/Å. A learned potential proposes how the ions follow a strain or a field, and directions in which it slides are pinned. That can leave one cell's modulus a fifth too high. The moduli are Voigt's averages, an upper bound. Neighbours are counted within 0.4 Å of the sum of their covalent radii but not across four-membered rings, and their means are over the atoms. The mean bond length averages each kind of bond's median. The formation energy is from the elements' crystals, in the same build and at the same cutoff but on their own k-meshes, with no correction. The electrons' responses are plain r²SCAN's. ε∞ and the Born charges are by perturbation theory, on a shifted 2×2×2 mesh. The spectrum is the DFT code's, of independent electrons on a 2×2×2 mesh, with the empty bands raised by HSE06's shift. Tauc's line is fitted where α is 100,000 to 400,000 per cm. The index is at 1550 nm, from that spectrum alone. The index leaves out the defects' absorption, below the Tauc gap or under 0.25 eV in r²SCAN. From that cut up to the foot of the range of Tauc's fit, or to 0.2 eV above the cut if that is higher, ε₂ is capped by a curve of Tauc's form, (1 − cut/E)², which is scaled to meet the spectrum there, so that ε₂ falls to zero with no step. That shape is a choice. The index's standard error holds the cut and the cap still. A nearly gapless cell's index can be a fifth from the others'. The gap between a cell's HSE06 levels is left out where its gap at Γ in r²SCAN+rVV10 is under 0.25 eV, as such a cell may have a lower state with spin. In plain r²SCAN the mean gap of the cells whose HSE06 gaps are given is 0.59 eV at Γ, but 0.50 eV on the spectrum's mesh, so a gap at Γ can overstate a cell's band gap.", "check_against_measurements": "None of these values has been checked against measurements.", "density_g_per_cm3": {"mean": 5.487, "standard_error": 0.03, "cells": 4}, "youngs_modulus_gpa": null, "refractive_index": {"mean": 3.905, "standard_error": 0.081, "cells": 4}, "static_dielectric_constant": {"mean": 27.175, "standard_error": 1.746, "cells": 3}, "tauc_gap_ev": {"mean": 0.869, "standard_error": 0.04, "cells": 4}, "mean_coordination": {"mean": 2.698, "standard_error": 0.037, "cells": 4}, "mean_bond_length_angstrom": {"mean": 2.724, "standard_error": 0.007, "cells": 4}, "formation_energy_ev_per_atom": {"mean": -0.078, "standard_error": 0.002, "cells": 4}, "reuss_lower_bound_on_youngs_modulus_gpa": null, "neighbours": {"Ga": {"Ga": {"number": 0.079, "median_distance_angstrom": 2.478}, "Te": {"number": 3.921, "median_distance_angstrom": 2.642}}, "Te": {"Ga": {"number": 0.917, "median_distance_angstrom": 2.642}, "Te": {"number": 1.477, "median_distance_angstrom": 2.829}}}, "spectrum": {"note": "Near and below the gap it includes the defect states that so fast a quench leaves. There one cell's transition can dominate, and so coarse a mesh can exaggerate it. Points that those lowest transitions dominate are left out.", "photon_energy_ev": [0.9, 1.4, 1.9, 2.4, 2.9, 3.4, 3.9], "epsilon_2": [1.188, 6.721, 13.051, 15.904, 14.8, 12.739, 9.915]}, "each_cells_hse06_gap_between_levels_at_gamma_ev": [0.979, null, 0.931, 0.708], "hse06_shift_of_the_spectrum_ev": 0.335, "each_cells_refractive_index": [3.801, 3.746, 4.098, 3.967], "notes_on_the_results": {"why_null": "Values of youngs_modulus_gpa and reuss_lower_bound_on_youngs_modulus_gpa that aren't known to be sound are left out.", "remarks": ["Cell 2 gave no response to a field. Its gap in r²SCAN is under 0.25 eV, at Γ or on a 2×2×2 mesh, which is too narrow for a response to a field.", "HSE06's highest filled and lowest empty levels at Γ may be a defect's.", "HSE06's shift is how much further apart it puts the six levels on each side of the gap, on average, than r²SCAN does.", "Tauc's line is fitted to the cells' mean r²SCAN spectrum of independent electrons, raised by HSE06's shift, where α is 100,000 to 400,000 cm⁻¹.", "The cells that have a spectrum have a mean density of 5.487 g/cm³.", "The index depends on the place and the shape of its cut. With a linear ramp from 0.2 eV below the cut to 0.2 eV above it, in place of the cap, it would be 3.950."]}, "run_times": ["melt and quench on a learned NEP in LAMMPS, and an anneal on PET-MAD-S 1.6, of which only 4 hot melts are used here, 6 runs (97 to 104 atoms): 1,114 to 1,553 s each on 4 vCPUs (AMD EPYC).", "r²SCAN+rVV10 dynamics in the DFT code, for one of a quench's four stages, 16 runs (97 to 104 atoms): 153 to 231 s each on one H100.", "r²SCAN+rVV10 relaxation, 4 runs (97 to 104 atoms): 105 to 143 s each on 8 vCPUs (AMD EPYC).", "r²SCAN optical spectrum and HSE06 levels in the DFT code, 4 runs (97 to 104 atoms): 135 to 716 s each on 16 vCPUs (AMD EPYC, Intel Xeon).", "r²SCAN+rVV10 elastic constants in the DFT code, with the ions' moves proposed by the learned potential PET-MAD-S 1.6, 4 runs (97 to 104 atoms): 250 to 297 s each on 16 vCPUs (AMD EPYC).", "r²SCAN response to a field in the DFT code, 3 runs (97 to 104 atoms): 26 to 35 s each on one H100.", "r²SCAN+rVV10 force constants in the DFT code, along moves proposed by the learned potential PET-MAD-S 1.6, 3 runs (97 to 104 atoms): 182 to 285 s each on 16 vCPUs (Intel Xeon)."]}